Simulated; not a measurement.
{"formula": "K2Bi(CO3)(PO4)", "space_group": "P2_1/m", "property": "refractive index and optical absorption", "method": {"name": "r²SCAN by independent particles, moved to HSE06's gap, without excitons, local fields, phonons or spin–orbit coupling", "program": "dft", "known_error": "In our tests on 54 crystals with direct gaps over 1.2 eV, it missed the refractive index measured below the gap by 3% on average, while Abbe numbers were about a quarter too high, and absorption near the edge was often only half the measured."}, "notes": ["If p, d or f levels of Bi form a band edge, spin–orbit coupling mixes them, which can shrink the spread between polarisations.", "The onsets share the error of HSE06's gap. In our tests on 56 compounds of Tl, Pb or Bi, HSE06 without spin–orbit coupling missed the measured gap by 0.5 eV on average, and was usually too wide.", "Coordinates of k are in the reciprocal axes of the conventional cell.", "The remaining notes are on the crystal's structure and ground state.", "With spin–orbit coupling a gap in r²SCAN is usually too narrow, so it needn't be nearer the real one than the gap without."], "caution": "Some of these results are doubtful; see the notes after them.", "values": {"refractive_index_at_long_wavelengths": 1.65, "electronic_permittivity": 2.74, "refractive_index_at_589_nm": 1.68, "refractive_index_at_589_nm_by_polarisation": {"along b": 1.66, "at 29° from a": 1.67, "at 31° from c": 1.71}, "birefringence_at_long_wavelengths": 0.049, "birefringence_at_589_nm": 0.049, "abbe_number": 35, "onset_of_direct_absorption_at_1_per_μm_eV": 5.36, "onset_above_band_gap_eV": 0.06, "onset_of_direct_absorption_at_10_per_μm_eV": 5.39, "direct_absorption_at_589_nm_per_μm": 0, "efficiency_of_an_ideal_solar_cell_0.5_μm_thick_by_direct_absorption_percent": 0.0}, "structure": {"cell": {"a": 5.898, "b": 7.091, "c": 9.833, "beta": 91.49}, "sites": [["K", "4f", 0.2617, 0.0151, 0.2164], ["Bi", "2e", 0.1862, 0.25, 0.6062], ["C", "2e", 0.2527, 0.25, 0.8835], ["P", "2e", 0.7413, 0.25, 0.4161], ["O", "2e", 0.0546, 0.25, 0.8181], ["O", "2e", 0.2702, 0.25, 0.0094], ["O", "2e", 0.4849, 0.25, 0.3942], ["O", "2e", 0.4258, 0.25, 0.8033], ["O", "2e", 0.8007, 0.25, 0.5729], ["O", "4f", 0.144, 0.5745, 0.6467]], "relaxed_in": "r²SCAN", "starting_structure": "a calculated one from the Materials Project"}, "ground_state": {"method": "r²SCAN", "program": "dft", "energy_above_hull_meV_per_atom": 10, "magnetic_order": "none"}, "notes_on_the_results": {"notes": ["Every transition is moved up by 0.86 eV, which makes the least direct gap 5.36 eV, as in HSE06. The band gap in HSE06 is 5.31 eV, and without phonons nothing is absorbed between the two.", "The transition across r²SCAN's least direct gap, at a point near k = (0.49, 0.49, 0.02), is allowed: its Kane energy 2|p|²/m is 1.94 eV, as a mean over polarisations. Several states lie at each end, and the Kane energy is summed over those at one end.", "Some polarisation reaches 1 per μm at 5.36 eV, and at 5.46 eV all of them do, a spread of 0.10 eV. The first polarisation lies along b and the last at 18° from c, 90° apart.", "Up to 12 eV, the mean ε₂, smoothed by 0.1 eV, has 5 peaks, of which the lowest in energy and the most prominent are 1.5 at 5.5 eV, 2.7 at 7.0 eV, 2.8 at 7.6 eV and 3.3 at 9.0 eV.", "Spin–orbit coupling, which is left out, narrows the least direct gap by 0.82 eV, and may move the onsets by as much.", "The remaining notes are on the crystal's structure and ground state.", "Without spin–orbit coupling, a wide gap in r²SCAN of an oxide of Bi is typically within about 10% of the measured edge of absorption."]}, "run_times": {"this_property": ["HSE06 single point with band energies (24 atoms, 18 k-points, bands at 9 k-points): 59 s on 16 vCPUs (Intel Xeon).", "r²SCAN single point with independent-particle optics (24 atoms, 40 k-points, 167 bands, k·p interpolation between the k-points): 1.8 min on 4 vCPUs (Intel Xeon).", "r²SCAN single point with independent-particle optics (24 atoms, 40 k-points, 1 k-point for the optics, 50 empty bands): 53 s on 4 vCPUs (Intel Xeon).", "Together these used 27 vCPU-minutes."]}}